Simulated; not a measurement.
{"formula": "InTaI6", "space_group": "C2/m", "property": "one free layer's structure and bands, and the energy to peel it off the crystal", "method": {"name": "r²SCAN+rVV10, with HSE06 for the gap that is marked so", "program": "dft", "known_error": "In our tests its exfoliation energies lay within the wide scatter of measurements for three crystals and 35% under the one measurement for a fourth, the gaps of 11 monolayers were on average a fifth narrower than tunnelling spectra give on a substrate (which itself narrows them), and the ionisation energies of three dichalcogenides were within 0.15 eV of the usual values on a substrate, so that with the narrow gaps their affinities came out 0.4 to 0.6 eV too large, while wide-gap BN's ionisation energy was 1.5 eV too small. Those tests were all without HSE06."}, "notes": ["Here k is in the reciprocal vectors of the layer's cell.", "The layer's other figures leave out spin–orbit coupling.", "The shortest contact between the crystal's layers is I–I.", "The layer was relaxed with about 14 Å of vacuum between its images, keeping its symmetry, and wasn't tested for distortions or unstable vibrations. Its cell is converged to about 0.3% by its stress, with any steps made between relaxations in fixed cells.", "The space group and the ground state are the bulk crystal's, as are the sizes of the errors in the later notes, though their warnings about the method hold for the layer too."], "caution": "Some of these results are doubtful; see the notes after them.", "structure": {"free_layer": {"layer_group_in_its_standard_setting": "p112/m", "cell": {"a": 7.474, "b": 7.491, "gamma": 107.72}, "columns": ["element", "x", "y", "height_Å"], "atoms": [["In", 0.0, 0.0, 0.0], ["Ta", 0.5, 0.5, 0.0], ["I", 0.2795, 0.2773, -1.953], ["I", 0.7205, 0.7227, -1.953], ["I", 0.2693, 0.7245, 0.0], ["I", 0.7307, 0.2756, 0.0], ["I", 0.2795, 0.2773, 1.953], ["I", 0.7205, 0.7227, 1.953]], "relaxed_in": "r²SCAN+rVV10"}, "bulk_crystal": {"cell": {"a": 7.529, "b": 12.04, "c": 7.398, "beta": 107.72}, "sites": [["In", "2a", 0, 0, 0], ["Ta", "2d", 0, 0.5, 0.5], ["I", "4i", 0.2621, 0, 0.7172], ["I", "8j", 0.213, 0.3374, 0.7299]], "relaxed_in": "r²SCAN+rVV10", "starting_structure": "a calculated one from the Alexandria database"}}, "values": {"exfoliation_energy_meV_per_Å2": 14.3, "exfoliation_energy_meV_per_atom": 95, "layer_band_gap_eV": 0.09, "layer_gap_is_direct": null, "layer_least_direct_gap_eV": 0.09, "layer_least_direct_gap_at": "k = (0.5, 0)", "layer_band_gap_hse06_eV": 0.25, "layer_band_gap_with_spin_orbit_eV": 0.06, "layer_ionisation_energy_eV": 4.85, "layer_electron_affinity_eV": 4.77, "layer_magnetic_order": "none", "layer_thickness_between_outermost_nuclei_Å": 3.91, "layer_strain_when_freed_percent": {"least": -0.5, "greatest": 1.1}, "layer_spacing_in_the_crystal_Å": 6.02, "shortest_contact_between_layers_Å": 4.08}, "ground_state": {"method": "r²SCAN+rVV10", "program": "dft", "energy_above_hull_meV_per_atom": 78, "magnetic_order": "none"}, "notes_on_the_results": {"notes": ["The layer's gap comes out indirect, with its valence top at k = (0.5, 0) and its conduction bottom at k = (0, 0.5), but by under 0.1 eV, too little for the method to settle.", "In HSE06, by the DFT code, at the same positions and without spin–orbit coupling, the layer's gap is 0.25 eV, direct or nearly so. The crystal's gap in HSE06 is 0.18 eV.", "In the DFT code's r²SCAN+rVV10, the layer's gap is 0.06 eV with spin–orbit coupling and 0.11 eV without. The gaps alone don't show whether it has inverted the bands.", "The remaining notes are on the crystal's structure and ground state.", "The ground state's bands, in r²SCAN+rVV10, touch or overlap only slightly, and that functional can close a real gap.", "Spin–orbit coupling takes the ground state's density of states at the Fermi level from 0.04 to 0.06 per eV per atom."]}, "run_times": {"this_property": ["r²SCAN+rVV10 single point, 9 runs (8 atoms): from 16 s (64 k-points, cell with vacuum) to 59 s (704 k-points) on 16 vCPUs (Intel Xeon), summing to 6.0 min.", "r²SCAN+rVV10 single point (8 atoms, 30 k-points): 55 s on 4 vCPUs (Intel Xeon).", "r²SCAN+rVV10 relaxation in a fixed cell, 5 runs (8 atoms, 64 k-points, cell with vacuum): from 16 s to 78 s (both of those: 4 steps) on 16 vCPUs (Intel Xeon), summing to 4.1 min.", "r²SCAN+rVV10 single point with band energies, 4 runs (8 atoms, cell with vacuum): from 25 s (64 k-points, bands at 20 k-points) to 34 s (60 k-points, bands at 20 k-points) on 16 vCPUs (Intel Xeon), summing to 1.9 min.", "HSE06 single point with band energies, 2 runs (8 atoms, 6 k-points, cell with vacuum): 18 s (bands at 3 k-points) and 25 s (bands at 7 k-points) on 32 vCPUs (Intel Xeon).", "HSE06 single point with band energies, 3 runs (8 atoms, 45 k-points): from 30 s to 62 s (both of those: bands at 7 k-points) on 16 vCPUs (Intel Xeon), summing to 2.2 min.", "HSE06 single point (8 atoms, 6 k-points, cell with vacuum): 21 s on 32 vCPUs (Intel Xeon).", "HSE06 single point (8 atoms, 45 k-points): 29 s on 16 vCPUs (Intel Xeon).", "r²SCAN+rVV10+SOC single point with band energies, 2 runs (8 atoms, 30 k-points): 52 s (bands at 10 k-points) and 13 min (with a search for the band edges over many further k-points) on 16 vCPUs (Intel Xeon).", "Together these used 8.1 vCPU-hours."]}}